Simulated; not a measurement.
{"formula": "Na5PuO5", "space_group": "C2/m", "property": "orbital make-up of the electronic states", "method": {"name": "r²SCAN+U (U = 1 eV on Pu), with Löwdin's projections of the states", "program": "dft", "known_error": "We haven't tested it with a U on an f shell, and without a U another choice of orbitals often changes a share by 10 to 60% of itself, and typically moves a centre by 0.1 eV, or by 0.3 for an early metal's d and 0.7 for a metal's p."}, "notes": ["The DFT code projects the states on free atoms' orbitals, made orthogonal by Löwdin's method, and our own script averages over energy, so counts and shares are approximate.", "A shell's centre is the mean energy of the middle 80% of its filled states, over all its element's atoms, and its marks are the means around their 10% and 90% points. Its count includes its share of the bonds, so a formally empty shell has one too.", "What a shell has below the lowest energy that is counted, as in the 2s bands of N, O and F, is left out, so its count can be short.", "Energies are from the valence-band top, and states are counted down to −12 eV. A shell may have gaps between its marks, so its centre is a mean and needn't be a level. Weight in a distant band can pull a mark far out, and the centre too.", "The U lowers the filled states of the shell that it acts on and raises the empty ones, so these figures depend on its size.", "In reality the 5f states of Pu are much changed by spin–orbit coupling and by correlation, which are left out, so their figures are only a rough guide.", "The shares of the highest filled and the lowest empty state are means over any states that are degenerate with them. Those within 0.3 eV can differ, since a flatter band nearby can outweigh that state.", "The rest of the states lies in shells that aren't named, such as most elements' outer s, or in no orbital, as between the atoms. Most metals' empty p shells aren't projected on, so their neighbours' counts and shares take in part of that weight.", "The d shell of Pu is wide enough to take in part of the neighbours' states, so its weight in the filled states can be too high.", "The remaining notes are on the crystal's structure and ground state.", "With spin–orbit coupling a gap in r²SCAN+U is usually too narrow, so it needn't be nearer the real one than the gap without.", "r²SCAN+U can choose the wrong magnetic order, or give one to a crystal that really has none."], "caution": "The crystal's structure or ground state is in some doubt; see the notes after the results.", "values": {"filled_shells": {"Pu 6d": {"electrons_per_atom": 1.7, "centre_eV": -2.87, "lower_mark_eV": -3.3, "upper_mark_eV": -2.1}, "Pu 5f": {"electrons_per_atom": 4.7, "centre_eV": -1.34, "lower_mark_eV": -2.5, "upper_mark_eV": -0.1}, "O 2p": {"electrons_per_atom": 5.0, "centre_eV": -1.85, "lower_mark_eV": -3.1, "upper_mark_eV": -0.7}}, "shares_within_0.3_eV_of_the_valence_band_top_percent": {"Pu 5f": 52, "O 2p": 44, "the rest": 4}, "shares_within_0.3_eV_of_the_conduction_band_bottom_percent": {"Pu 5f": 91, "O 2p": 6, "the rest": 3}, "shares_of_the_highest_filled_state_percent": {"O 2p": 51, "Pu 5f": 45, "the rest": 3}, "shares_of_the_lowest_empty_state_percent": {"Pu 5f": 94, "O 2p": 5, "the rest": 1}}, "structure": {"cell": {"a": 10.896, "b": 4.581, "c": 6.541, "beta": 108.74}, "sites": [["Na", "2a", 0, 0, 0], ["Na", "4i", 0.3005, 0, 0.1703], ["Na", "4i", 0.3207, 0, 0.6438], ["Pu", "2c", 0, 0, 0.5], ["O", "2d", 0, 0.5, 0.5], ["O", "4i", 0.1385, 0, 0.3382], ["O", "4i", 0.1501, 0, 0.8046]], "relaxed_in": "r²SCAN+U (U = 1 eV on Pu)", "starting_structure": "a calculated one from the Open Quantum Materials Database"}, "ground_state": {"method": "r²SCAN+U", "program": "dft", "energy_above_hull_meV_per_atom": 0, "magnetic_order": "antiferromagnetic"}, "notes_on_the_results": {"notes": ["The remaining notes are on the crystal's structure and ground state.", "The ground state's moments on plutonium are the spins alone, without the orbital moments that spin–orbit coupling brings. The real moments on plutonium, and their order, may be quite different, or they may vanish.", "The electrons with a U may settle in several states, and this is the lowest that a search found in this cell."]}, "run_times": {"this_property": ["r²SCAN+U single point with density of states (22 atoms, 80 k-points, 720-point k-mesh for the density of states, spin-polarised): 8.6 min on 16 vCPUs (Intel Xeon)."]}}